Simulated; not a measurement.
{"formula": "Ti3MoPd", "space_group": "Cmcm", "property": "optical response and colour of a metal", "method": {"name": "r²SCAN", "program": "dft", "known_error": "In our tests on 21 metals, its reflectance near 633 nm missed the measured one by 4 percentage points in the median, but by 19 to 28 in copper, TiN and AuAl₂, and in an earlier test by 38 in VN."}, "notes": ["The spectrum is that of independent particles, without local fields or spin–orbit coupling. The free electrons' damping isn't calculated, but taken as 0.1 eV. The transitions between bands are smeared by 0.1 eV, and their lifetimes, which would smooth peaks and dips, are left out.", "A reflectance is a flat surface's at normal incidence, and the colour is that of its mirror reflection in daylight. They and ε are means over polarisations. The film is free-standing and has that mean ε, and the sunlight is AM1.5G. The sphere is far smaller than the wavelength, and a value for a range is a mean over photon energy.", "The lowest plasmon is taken as the first energy at which ε₁ rises through zero with an ε₂ under 2, or under 5 if that zero is sharp. The strongest peak of energy loss can lie far higher. Over 8 eV ε₁ often grazes zero, so the plasmon can be many eV wide, and another zero could have counted. Its energy hasn't been tested against measurement."], "structure": {"cell": {"a": 4.43, "b": 15.926, "c": 4.438}, "sites": [["Ti", "4c", 0, 0.054, 0.25], ["Ti", "4c", 0, 0.2497, 0.25], ["Ti", "4c", 0, 0.4439, 0.25], ["Mo", "4c", 0, 0.8488, 0.25], ["Pd", "4c", 0, 0.6501, 0.25]], "relaxed_in": "r²SCAN", "starting_structure": "a calculated one from the Alexandria database"}, "values": {"unscreened_plasma_energy_of_free_electrons_eV": 3.22, "least_unscreened_plasma_energy_over_polarisations_eV": 2.04, "polarisation_of_plasmon_and_onset": "along c", "lowest_plasmon_eV": 10.1, "interband_onset_eV": null, "reflectance_percent": {"450 nm": 61, "550 nm": 62, "633 nm": 64, "650 nm": 64}, "permittivity_at_633_nm": {"ε1": -3.0, "ε2": 35}, "interband_ε2": {"0.5 eV": 85, "0.75 eV": 76, "1 eV": 55, "1.25 eV": 47, "1.5 eV": 41, "2 eV": 34, "3 eV": 19, "5 eV": 9.4}, "plasmonic_quality_−ε1/ε2_at_633_nm": 0.09, "colour_CIELAB": {"L*": 83, "a*": 1, "b*": 2, "C*": 2}, "sunlight_absorbed_by_an_opaque_piece_percent": 36, "daylight_through_a_10_nm_film_percent": 14, "width_of_hyperbolic_range_eV": 0.0, "absorption_of_a_small_sphere_in_water_um2_per_um3": {"400 to 700 nm": 10, "700 to 1350 nm": 3.3}, "mean_interband_ε2_from_800_to_2500_nm": 60}, "ground_state": {"method": "r²SCAN", "program": "dft", "energy_above_hull_meV_per_atom": 25, "magnetic_order": "none"}, "notes_on_the_results": {"notes": ["The free electrons' plasma energy is 3.22 eV (3.6 along a, 2.0 along b and 3.7 along c). The plasmon is given for light polarised along c, where the crystal conducts best. That polarisation's ε₁ first rises through zero at 1.04 eV, but with an ε₂ of 45 that is too damped to count as a plasmon. The lowest zero that is sharp, or has little loss, is the plasmon at 10.10 eV.", "For light polarised along c, the ε₂ of the transitions between bands is already over 1 at 0.3 eV, the lowest energy that is looked at, so no onset is given. A clear window, in which it stays under 1 just above the plasmon, is looked for only where the plasmon lies under 5 eV.", "The absorption of a small sphere of it in water has no strong, clear peak between 0.5 and 5 eV, but rises to 53 μm² per μm³ by 5 eV. The sphere's plasmon needs ε₁ near −3.5 and a small ε₂.", "From 0.3 eV, the lowest energy that is looked at, to 1.14 eV, ε₁ is negative for one polarisation and positive for another, and that is the widest of several such stretches. But to count as hyperbolic it has to be larger in size than ε₂ in both, and no such range is 0.05 eV wide. Within that stretch it comes nearest at 0.32 eV, where ε is −43 + 128i along a, 38 + 99i along b and −49 + 128i along c."]}, "run_times": {"this_property": ["r²SCAN single point with independent-particle optics (10 atoms, 400 k-points, 100-point k-mesh for the optics, 167 bands, k·p interpolation between the k-points): 61 s on 4 vCPUs (AMD EPYC)."]}}